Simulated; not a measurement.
{"formula": "BaMnRuAs2", "space_group": "I-4m2", "property": "electric field gradients and quadrupole couplings", "method": {"name": "r²SCAN", "program": "dft", "known_error": "In our tests on 74 crystals, none a known magnet or with a U, 83 quadrupole couplings lay typically 10% from the measured ones, but small ones can be far off, and in four salts with nearly degenerate d orbitals Fe's Mössbauer splittings were mostly 1.6 to 3 times too large."}, "notes": ["The gradients are for atoms at rest. Vzz is the tensor's principal value of largest size. A coupling is the size of eQVzz/h, for the isotope's tabulated quadrupole moment Q (Stone, IAEA, INDC(NDS)-0833, 2021).", "The gradients are those of the magnetic state, whose order, uneven filling of the orbitals or slight distortion can give a site a gradient or an asymmetry that the structure's symmetry forbids. Where it makes a site's atoms differ, the largest is given. An NQR line leaves out the hyperfine field of that order, which would split it.", "The remaining notes are on the crystal's structure and ground state.", "r²SCAN can give a metal moments that are too large, or that the real one lacks, and can choose the wrong order."], "caution": "Some of these results are doubtful; see the notes after them.", "structure": {"cell": {"a": 3.999, "c": 13.432}, "sites": [["Ba", "2a", 0, 0, 0], ["Mn", "2c", 0, 0.5, 0.25], ["Ru", "2d", 0, 0.5, 0.75], ["As", "4e", 0, 0, 0.3571]], "relaxed_in": "r²SCAN", "starting_structure": "a calculated one from the Open Quantum Materials Database"}, "values": {"sites": {"Ba": {"Vzz_1e21_V_per_m2": -8.33, "asymmetry": 0.0, "isotope": "137Ba", "quadrupole_coupling_size_MHz": 47.5, "highest_NQR_line_MHz": 23.8}, "Mn": {"Vzz_1e21_V_per_m2": 3.77, "asymmetry": 0.0, "isotope": "55Mn", "quadrupole_coupling_size_MHz": 30.1, "highest_NQR_line_MHz": 9.03}, "Ru": {"Vzz_1e21_V_per_m2": -0.46, "asymmetry": 0.0, "isotope": "101Ru", "quadrupole_coupling_size_MHz": 5.14, "highest_NQR_line_MHz": 1.54}, "As": {"Vzz_1e21_V_per_m2": 3.19, "asymmetry": 0.46, "Vzz_axis": "at right angles to c", "isotope": "75As", "quadrupole_coupling_size_MHz": 24.0, "highest_NQR_line_MHz": 12.4}}}, "ground_state": {"method": "r²SCAN", "program": "dft", "energy_above_hull_meV_per_atom": 119, "magnetic_order": "ferromagnetic", "kind_of_order_is_decided_in_this_method": false}, "notes_on_the_results": {"notes": ["By Löwdin's projections, As's p orbital along the axis of Vzz holds 1.22 electrons, and the two across it 1.29 each on average. These counts move charge from anions to cations, so they compare only between sites with like neighbours, and to about 0.03 electron. In our tests an imbalance of under 0.2 electron followed the gradient poorly.", "At Ba, Mn and Ru, a coarser mesh of k-points may change the gradient by up to a quarter, or by 0.04 × 10²¹ V/m² where it is small.", "The remaining notes are on the crystal's structure and ground state.", "The magnetic order is undecided, since the lowest states are too close to rank with confidence."]}, "run_times": {"this_property": ["r²SCAN single point with electric field gradients (5 atoms, 3,888 k-points, spin-polarised): 76 s on 16 vCPUs (AMD EPYC).", "r²SCAN single point with electric field gradients (5 atoms, 1,728 k-points, spin-polarised): 1.9 min on 4 vCPUs (AMD EPYC).", "r²SCAN single point (5 atoms, 1,600 k-points, spin-polarised): 2.2 min on 4 vCPUs (AMD EPYC).", "Together these used 36 vCPU-minutes."]}}